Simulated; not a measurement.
{"formula": "InN", "space_group": "F-43m", "property": "orbital make-up of the electronic states", "method": {"name": "r²SCAN, with Löwdin's projections of the states", "program": "our DFT code", "known_error": "In our tests on 61 crystals, our DFT code and VASP agreed within 0.05 eV on a centre and 1 point on a share nine times in ten, but another choice of orbitals often changes a share by 10 to 60% of itself, and typically moves a centre by 0.1 eV, or by 0.3 for an early metal's d and 0.7 for a metal's p."}, "notes": ["Our DFT code projects the states on free atoms' orbitals, made orthogonal by Löwdin's method, and our own script averages over energy, so counts and shares are approximate.", "A shell's centre is the mean energy of the middle 80% of its filled states, over all its element's atoms, and its marks are the means around their 10% and 90% points. Its count includes its share of the bonds, so a formally empty shell has one too.", "Energies are from the Fermi level, and states are counted down to −12 eV, or −17 for In 5s. A shell may have gaps between its marks, so its centre is a mean and needn't be a level. Weight in a distant band can pull a mark far out, and the centre too.", "Densities of states are of both spins, and are converged to about 5%, except beside narrow peaks and in dips. Those at the Fermi level are averaged over about 0.1 eV, so beside a steep edge they take in its tail.", "The rest of the states lies in shells that aren't named, such as most elements' outer s, or in no orbital, as between the atoms.", "These states are calculated without spin–orbit coupling, which would split In 5p."], "caution": "Some of these results are doubtful; see the notes after them.", "structure": {"cell": {"a": 4.999}, "sites": [["In", "4a", 0, 0, 0], ["N", "4c", 0.25, 0.25, 0.25]], "relaxed_in": "r²SCAN", "starting_structure": "a calculated one from the Open Quantum Materials Database"}, "values": {"filled_shells": {"In 5s": {"electrons_per_atom": 0.8, "centre_eV": -5.61, "lower_mark_eV": -14.1, "upper_mark_eV": -2.6}, "In 5p": {"electrons_per_atom": 1.0, "centre_eV": -3.32, "lower_mark_eV": -10.0, "upper_mark_eV": -1.2}, "N 2p": {"electrons_per_atom": 4.2, "centre_eV": -2.31, "lower_mark_eV": -4.9, "upper_mark_eV": -0.7}}, "states_at_the_fermi_level_per_eV_per_atom": 0.002, "mean_states_per_eV_per_atom_in_ranges_from_the_fermi_level": {"−1.5 to 0 eV": 0.57, "−0.3 to 0 eV": 0.17, "0 to 0.3 eV": 0.002, "0 to 1.5 eV": 0.009}, "shares_at_the_fermi_level_percent": {"N 2p": 93, "In 5p": 2, "the rest": 5}, "states_at_the_fermi_level_per_eV_per_atom_of_its_element": {"In 5s": 0.0, "In 5p": 0.0, "N 2p": 0.004}}, "ground_state": {"method": "r²SCAN", "program": "our DFT code", "energy_above_hull_meV_per_atom": 13, "magnetic_order": "none"}, "notes_on_the_results": {"notes": ["What a shell has below the lowest energy that is counted, as in the 2s bands of N, O and F, is left out, so its count can be short. That limit may run through a band here, so the marks and centres of In 5p may depend on it.", "Averaged over about 0.1 eV, the curve that gives the ranges' means has 0.046 at its own Fermi level, so the figures at the Fermi level depend much on how the states are smeared and sampled.", "Within 1.5 eV of the Fermi level the density of states, per eV and atom and averaged over about 0.1 eV, is highest (0.85) at −1.00 eV. Unaveraged, it is under 0.002, as in a gap or a very light band, from about +0.02 to +0.42 eV.", "The remaining notes are on the crystal's structure and ground state.", "The crystal lies 13 meV per atom above another structure of this formula, a measured one (COD 1010169) in space group P6_3mc.", "The ground state's bands, in r²SCAN, touch or overlap only slightly, and that functional can close a real gap."]}, "run_times": {"this_property": ["Our DFT code, r²SCAN single point with density of states (2 atoms, 12×12×12 k-mesh, 23×23×23 k-mesh for the density of states): 9 s on 4 vCPUs (Intel Xeon)."]}}